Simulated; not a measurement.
{"formula": "LaGaTe2", "space_group": "R-3m", "property": "orbital make-up of the electronic states", "method": {"name": "r²SCAN+rVV10, with Löwdin's projections of the states", "program": "our DFT code", "known_error": "In our tests on 61 crystals, our DFT code and VASP agreed within 0.05 eV on a centre and 1 point on a share nine times in ten, but another choice of orbitals often changes a share by 10 to 60% of itself, and typically moves a centre by 0.1 eV, or by 0.3 for an early metal's d and 0.7 for a metal's p."}, "notes": ["Our DFT code projects the states on free atoms' orbitals, made orthogonal by Löwdin's method, and our own script averages over energy, so counts and shares are approximate.", "A shell's centre is the mean energy of the middle 80% of its filled states, over all its element's atoms, and its marks are the means around their 10% and 90% points. Its count includes its share of the bonds, so a formally empty shell has one too.", "Energies are from the valence-band top, and states are counted down to −12 eV, or −17 for La 5d, Ga 4s, Ga 4p, Te 5s and Te 5p. A shell may have gaps between its marks, so its centre is a mean and needn't be a level. Weight in a distant band can pull a mark far out, and the centre too.", "The shares of the highest filled and the lowest empty state are means over any states that are degenerate with them. Those within 0.3 eV can differ, since a flatter band nearby can outweigh that state.", "The rest of the states lies in shells that aren't named, such as most elements' outer s, or in no orbital, as between the atoms. Most metals' empty p shells aren't projected on, so their neighbours' counts and shares take in part of that weight.", "The d shell of La is wide enough to take in part of the neighbours' states, so its weight in the filled states can be too high.", "The f shell of La is empty in the free atom, so its count is mixed in from other states, and its weight in the filled states depends much on the projection.", "r²SCAN puts the empty f levels of La too low, so their share of the lowest empty states can be too high.", "These states are calculated without spin–orbit coupling, which would split Te 5p.", "The remaining notes are on the crystal's structure and ground state.", "Without spin–orbit coupling, a narrow gap in r²SCAN+rVV10 of a compound of Sb, Te, Hg or Tl can be too wide as well as too narrow."], "structure": {"cell": {"a": 4.549, "c": 22.694}, "sites": [["La", "3a", 0, 0, 0], ["Ga", "3b", 0, 0, 0.5], ["Te", "6c", 0, 0, 0.2507]], "relaxed_in": "r²SCAN+rVV10", "starting_structure": "a calculated one from the Alexandria database"}, "values": {"filled_shells": {"La 5d": {"electrons_per_atom": 1.9, "centre_eV": null, "lower_mark_eV": null, "upper_mark_eV": -1.2}, "La 4f": {"electrons_per_atom": 0.2, "centre_eV": -1.92, "lower_mark_eV": -4.6, "upper_mark_eV": -0.9}, "Ga 4s": {"electrons_per_atom": 1.9, "centre_eV": -4.27, "lower_mark_eV": -6.2, "upper_mark_eV": -1.0}, "Ga 4p": {"electrons_per_atom": 1.2, "centre_eV": null, "lower_mark_eV": null, "upper_mark_eV": -2.2}, "Te 5s": {"electrons_per_atom": 1.7, "centre_eV": -11.05, "lower_mark_eV": -11.4, "upper_mark_eV": -9.9}, "Te 5p": {"electrons_per_atom": 4.4, "centre_eV": -2.58, "lower_mark_eV": -4.4, "upper_mark_eV": -1.4}}, "shares_within_0.3_eV_of_the_valence_band_top_percent": {"Te 5p": 51, "Ga 4s": 31, "La 4f": 8, "La 5d": 4, "Ga 4p": 3, "Te 5s": 3, "the rest": 1}, "shares_within_0.3_eV_of_the_conduction_band_bottom_percent": {"La 5d": 75, "Te 5p": 11, "La 4f": 4, "Ga 4s": 1, "Te 5s": 1, "the rest": 9}, "shares_of_the_highest_filled_state_percent": {"Te 5p": 53, "Ga 4s": 33, "La 4f": 11, "Te 5s": 2, "the rest": 1}, "shares_of_the_lowest_empty_state_percent": {"La 5d": 79, "Te 5p": 10, "Ga 4s": 1, "Te 5s": 1, "the rest": 10}}, "ground_state": {"method": "r²SCAN+rVV10", "program": "our DFT code", "energy_above_hull_meV_per_atom": 156, "magnetic_order": "none"}, "notes_on_the_results": {"notes": ["Part of La 5d lies far down, among the s bands, which pull its lower mark down to −9.4 eV, and can pull its centre too, which comes out at −3.04 eV, so neither is given as a value.", "Part of Ga 4p lies far down, among the s bands, which pull its lower mark down to −11.1 eV, and can pull its centre too, which comes out at −4.17 eV, so neither is given as a value.", "The remaining notes are on the crystal's structure and ground state.", "Another structure of this formula, one from Alexandria in space group P2_1/m, lies 132 meV per atom below the crystal."]}, "run_times": {"this_property": ["Our DFT code, r²SCAN+rVV10 single point with density of states (4 atoms, 8×8×8 k-mesh, 14×14×14 k-mesh for the density of states): 19 s on 16 vCPUs (Intel Xeon)."]}}